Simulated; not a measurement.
{"formula": "La2NiSn3", "space_group": "Pmm2", "property": "Bader charges", "method": {"name": "r²SCAN, with Bader's analysis of the density", "program": "our DFT code", "known_error": "In our tests on over 100 crystals, our DFT code's and VASP's mean charges of an element differed by 0.01 e in the median, and by about 0.3 e at most, in perchlorates, where our DFT code's match a calculation with all the electrons."}, "notes": ["Sites are numbered by element in the order of the structure's list, and are given only where an element's atoms differ by 0.05 e or more.", "A Bader charge is not an oxidation state: in a salt it's usually smaller, and in an alloy it also counts how the atoms share the space.", "Our own script averages the atoms' charges, and gives any maximum of the density on a bond between two like atoms of a non-metal or metalloid to those atoms.", "Electrons between the atoms, as in an electride, count as an atom's unless the density has a maximum there.", "The values leave out spin–orbit coupling."], "values": {"mean_charges_e": {"La": 1.47, "Ni": -0.7, "Sn": -0.75}, "charges_of_unlike_sites_e": {"Sn1": -0.68, "Sn2": -0.71, "Sn3": -0.85}, "mean_basin_volumes_Å3": {"La": 24.8, "Ni": 20.5, "Sn": 30.9}}, "structure": {"cell": {"a": 4.483, "b": 4.618, "c": 7.866}, "sites": [["La", "1a", 0, 0, 0], ["La", "1b", 0, 0.5, 0.483], ["Ni", "1c", 0.5, 0, 0.2919], ["Sn", "1c", 0.5, 0, 0.6079], ["Sn", "1d", 0.5, 0.5, 0.1784], ["Sn", "1d", 0.5, 0.5, 0.8184]], "relaxed_in": "r²SCAN", "starting_structure": "a calculated one from the Alexandria database"}, "ground_state": {"method": "r²SCAN", "program": "our DFT code", "energy_above_hull_meV_per_atom": 82, "magnetic_order": "none"}, "run_times": {"this_property": ["Our DFT code, r²SCAN single point with Bader charges (6 atoms, 540 k-points): 71 s on 4 vCPUs (Intel Xeon)."]}}